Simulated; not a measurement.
{"material": "amorphous Zn₅₈Ga₄₂ oxide", "family": "amorphous oxide semiconductors", "design": {"base": "Zn", "second": "Ga", "second_percent": 42, "third": null, "third_percent": 0, "fourth": null, "fourth_percent": 0}, "nominal_atomic_percent": {"Ga": 19.0, "O": 54.75, "Zn": 26.24}, "method": "One cell of this glass, which learned potentials quenched from the melt and DFT then relaxed. One cell's values scatter about the glass's. Springs kept the hot anions from pairing. So fast a quench leaves more disorder than a real glass has, and the composition may really crystallise or unmix. VASP then calculated the cells in r²SCAN+rVV10 at one k-point, without spin. A cell counts as relaxed if no force is over 0.15 eV/Å. A learned potential proposes how the ions follow a strain or a field, and directions in which it slides are pinned. That can leave one cell's modulus a fifth too high. The moduli are Voigt's averages, an upper bound. Neighbours are counted within 1.32 times the cation's usual distance to its three nearest anions, and their means are over the cations. The mean bond length averages each kind of bond's median. The formation energy is from the elements' crystals and molecules, whose runs had their own cutoff and k-meshes, with no correction. The electrons' responses are plain r²SCAN's. ε∞ is from our DFT code, by perturbation theory on a 3×3×3 mesh, with the cells as VASP had relaxed them. The ions' part of κ is VASP's, with Born charges from a finite field at one k-point. The spectrum is VASP's, of independent electrons on a 3×3×3 mesh, with the empty bands raised by HSE06's shift. Tauc's line is fitted where α is 30,000 to 200,000 per cm, and no gap is given where it ends well below the cells' lowest transitions. The index is at 633 nm, from our DFT code's ε∞, with that spectrum's dispersion.", "check_against_measurements": {"summary": "Against measurements on dense films and bulk glasses of oxides and oxynitrides, this method's mean error, and its root-mean-square error in a change, were: density 1% low and 5% (45 cases); Young's modulus 18% low and 21% (29 cases); index 1% high and 3% (34 cases); dielectric constant κ 3% low and 37% (76 cases); Tauc gap 13% low and 23% (31 cases, and 1 with no value). Over amorphous materials of all sorts, they were 1% high and 2% for 50 bond lengths, and 1% high and 13% for 53 coordination numbers. No formation energy or thermal conductivity was compared. Those cases had ε∞ from VASP's finite field at one k-point, so the index and κ with our DFT code's ε∞ haven't been compared with measurements.", "properties": {"density": {"bar": "met", "least_change_taken_as_resolved": "12%"}, "Young's modulus": {"bar": "missed, with an error in a change of 21% (23% among films), against a bar of 11% and 64% for predicting no change", "least_change_taken_as_resolved": "26%"}, "refractive index": {"bar": "missed, with an error in a change of 4.1% among films, against a bar of 3.5% and 19% for predicting no change", "least_change_taken_as_resolved": "7%"}, "dielectric constant κ": {"bar": "missed, with an error in a change of 37% (45% among films), against a bar of 15% and 90% for predicting no change", "least_change_taken_as_resolved": "57%"}, "mean bond length": {"bar": "missed, with an error in a change of 2.7% among films, against a bar of 2% and 22% for predicting no change", "least_change_taken_as_resolved": "4%"}, "mean coordination number": {"bar": "missed, with an error in a change of 13% (15% among films), against a bar of 10% and 69% for predicting no change", "least_change_taken_as_resolved": "17%"}}}, "atoms_in_the_cell": {"Ga": 18, "O": 53, "Zn": 26}, "density_g_per_cm3": 5.303, "youngs_modulus_gpa": 97.819, "mean_coordination": 4.205, "mean_bond_length_angstrom": 1.94, "formation_energy_ev_per_atom": -1.773, "static_dielectric_constant": 12.397, "refractive_index": 1.989, "bulk_modulus_gpa": 91.898, "shear_modulus_gpa": 36.98, "electronic_dielectric_constant": 3.793, "hse06_gap_between_levels_at_gamma_ev": 2.94, "failures": [], "structure_from_the_learned_potential": {"cubic_cell_side_angstrom": 10.659, "positions_angstrom": {"Ga": [[9.228, 4.347, 4.997], [6.666, 2.744, 9.593], [5.423, 8.28, 4.402], [3.556, 9.507, 9.969], [0.585, 6.014, 6.777], [5.597, 6.776, 7.202], [0.993, 0.828, 8.75], [3.772, 1.719, 5.589], [8.989, 0.387, 8.15], [6.749, 10.001, 9.528], [9.191, 5.36, 0.261], [3.794, 2.954, 2.876], [3.294, 9.179, 6.744], [7.819, 0.861, 1.439], [4.04, 3.382, 10.381], [7.222, 6.737, 2.265], [10.164, 6.755, 2.794], [2.159, 1.075, 1.001]], "O": [[7.473, 3.855, 5.085], [1.251, 2.414, 7.907], [1.663, 10.388, 2.091], [7.322, 3.983, 8.41], [7.959, 5.091, 1.735], [2.007, 5.553, 7.959], [10.019, 0.893, 9.677], [3.585, 0.342, 6.777], [9.132, 9.039, 5.122], [7.91, 2.433, 0.427], [7.451, 9.937, 0.561], [6.49, 1.577, 2.529], [7.387, 6.803, 6.931], [0.969, 7.771, 2.907], [2.551, 4.267, 2.84], [6.651, 6.855, 4.075], [5.846, 6.998, 1.154], [3.753, 1.236, 3.761], [0.761, 0.723, 4.792], [6.316, 9.699, 3.708], [0.04, 8.491, 10.456], [10.078, 4.58, 6.657], [2.64, 8.617, 8.364], [10.461, 3.184, 4.297], [5.067, 5.197, 6.28], [8.707, 7.867, 2.241], [8.203, 9.362, 8.56], [5.574, 2.042, 6.031], [0.188, 10.246, 7.612], [2.914, 7.891, 0.167], [9.142, 0.43, 2.584], [9.472, 6.056, 4.353], [9.193, 1.818, 6.999], [10.358, 7.426, 7.425], [3.655, 2.208, 1.153], [4.813, 8.172, 6.189], [3.922, 7.954, 3.442], [5.732, 4.084, 0.124], [10.618, 5.59, 1.405], [2.758, 3.208, 5.604], [8.203, 6.671, 10.065], [7.075, 1.051, 8.767], [2.331, 0.363, 9.94], [0.749, 2.334, 1.363], [2.063, 9.012, 5.369], [4.827, 2.506, 8.975], [5.068, 9.79, 8.894], [2.575, 4.467, 10.356], [10.018, 4.117, 9.753], [5.38, 3.773, 3.3], [4.934, 6.494, 8.858], [1.759, 5.862, 5.334], [4.369, 9.951, 0.995]], "Zn": [[1.477, 4.135, 4.389], [6.228, 5.99, 10.195], [8.305, 9.619, 3.546], [3.186, 4.851, 6.521], [0.316, 2.062, 6.143], [0.65, 8.595, 8.666], [5.937, 5.122, 4.521], [1.275, 4.006, 8.95], [8.931, 8.637, 0.356], [2.28, 7.363, 4.227], [4.305, 8.031, 1.561], [5.114, 0.916, 7.891], [2.212, 10.371, 3.91], [1.418, 4.314, 1.308], [10.627, 1.495, 3.16], [6.551, 2.226, 4.345], [5.141, 0.104, 2.504], [8.394, 7.34, 5.409], [6.688, 3.606, 1.784], [6.326, 3.673, 6.839], [0.143, 9.682, 5.701], [1.312, 8.622, 1.212], [3.023, 6.627, 9.322], [9.891, 2.413, 0.13], [9.147, 3.512, 7.997], [8.601, 7.43, 8.289]]}}, "structure_relaxed_by_dft": {"cubic_cell_side_angstrom": 10.599, "positions_angstrom": {"Ga": [[9.171, 4.27, 4.932], [6.671, 2.753, 9.546], [5.39, 8.328, 4.419], [3.484, 9.404, 9.846], [0.569, 5.965, 6.685], [5.537, 6.717, 7.193], [0.985, 0.83, 8.688], [3.675, 1.637, 5.526], [8.939, 0.354, 8.074], [6.704, 9.941, 9.465], [9.12, 5.294, 0.291], [3.764, 2.989, 2.888], [3.221, 9.076, 6.729], [7.848, 0.875, 1.403], [4.053, 3.438, 10.305], [7.151, 6.745, 2.284], [10.098, 6.717, 2.8], [2.44, 0.923, 1.004]], "O": [[7.415, 3.806, 5.089], [1.251, 2.415, 7.842], [1.555, 10.368, 2.107], [7.318, 3.978, 8.347], [7.883, 5.091, 1.774], [1.973, 5.533, 7.886], [9.944, 0.876, 9.614], [3.502, 0.299, 6.764], [9.044, 9.067, 5.139], [7.933, 2.458, 0.413], [7.336, 9.886, 0.588], [6.537, 1.593, 2.521], [7.323, 6.737, 6.898], [0.957, 7.753, 2.904], [2.578, 4.361, 2.807], [6.525, 6.856, 4.063], [5.782, 7.104, 1.172], [3.747, 1.212, 3.684], [0.919, 0.698, 4.753], [6.312, 9.724, 3.715], [10.589, 8.369, 10.378], [10.064, 4.48, 6.579], [2.577, 8.486, 8.338], [10.376, 3.101, 4.178], [5.005, 5.14, 6.279], [8.656, 7.852, 2.253], [8.159, 9.266, 8.53], [5.486, 1.982, 6.013], [0.183, 10.17, 7.562], [2.882, 7.86, 0.221], [9.187, 0.385, 2.497], [9.401, 6.025, 4.364], [9.144, 1.772, 6.901], [10.225, 7.358, 7.313], [3.739, 2.278, 1.144], [4.766, 8.12, 6.177], [3.806, 8.287, 3.465], [5.746, 4.109, 0.139], [10.551, 5.53, 1.431], [2.71, 3.161, 5.496], [8.132, 6.634, 10.059], [7.034, 1.042, 8.708], [2.336, 0.336, 9.827], [0.92, 2.299, 1.296], [1.976, 8.839, 5.399], [4.819, 2.531, 8.901], [5.023, 9.701, 8.843], [2.594, 4.548, 10.268], [9.973, 4.097, 9.697], [5.363, 3.757, 3.326], [4.882, 6.477, 8.86], [1.751, 5.786, 5.249], [4.123, 10.124, 1.007]], "Zn": [[1.418, 4.085, 4.282], [6.177, 6.009, 10.194], [8.296, 9.601, 3.511], [3.132, 4.766, 6.47], [0.332, 2.043, 6.043], [0.585, 8.505, 8.589], [5.923, 5.098, 4.545], [1.261, 4.0, 8.893], [8.823, 8.579, 0.345], [2.286, 7.272, 4.182], [4.243, 8.121, 1.588], [5.059, 0.908, 7.84], [2.297, 10.1, 3.856], [1.427, 4.276, 1.282], [0.179, 1.345, 3.024], [6.502, 2.179, 4.356], [5.157, 0.157, 2.49], [8.41, 7.343, 5.464], [6.661, 3.569, 1.814], [6.245, 3.613, 6.834], [0.155, 9.655, 5.643], [1.231, 8.613, 1.196], [2.972, 6.515, 9.352], [9.951, 2.381, 0.158], [9.121, 3.445, 7.936], [8.527, 7.318, 8.278]]}}, "run_times": ["r²SCAN response to a field in our DFT code, 4 runs (97 to 104 atoms): 25 to 32 s each on one H100."]}